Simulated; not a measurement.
{"formula": "GeTe", "space_group": "R3m", "property": "point defect", "of": {"defect": "Sn on Ge's site"}, "method": {"name": "r²SCAN+rVV10 supercell at one k-point, searched from several starting structures in PBEsol, corrected for its size, and set against HSE06's band edges, with the energies of the states that are stable or nearly so from a larger supercell of 100 atoms", "program": "VASP 6.6.1, with our DFT code for the band edges and the permittivity, and pydefect 0.10.1 for the correction", "known_error": "This sort of defect wasn't checked systematically, but donors' levels deeper than 0.1 eV were 0.4 eV from measured ones on average, and anion vacancies' 0.6 eV; formation energies were 0.5 eV off for Schottky and Frenkel pairs, nearly all in halides, and a like calculation of neutral oxygen vacancies was 0.8 eV off; those tests had no larger supercell. This method failed a later check on impurities in Ge, which was that check's only host with a gap under 1 eV. It missed 7 of 21 measured levels, and we allowed at most a fifth. With each missed one put at a band edge, it was off by 24% of the gap on average, and a guess of mid-gap by 23%. That leaves out 9 more, which it hadn't settled or hadn't been run for."}, "notes": ["Charges from +2 to −2 were calculated, in a supercell of 50 atoms whose images lie 10.8 Å apart. There, at one mean-value k-point, away from Γ, VASP relaxed 26 defect structures with PBEsol, and then, with r²SCAN+rVV10, the best at each charge that the defect held. A relaxation stops, often at its first step in the second functional, once it is predicted to gain under 4 meV more in the first or 8 meV in the second, and that gain is counted. One that runs out of steps may have up to 50 meV left. The size correction (after Kumagai and Oba) uses a static permittivity of 39 to 104 by axis.", "The remaining notes are on the crystal's structure and ground state.", "A real form can lie above another if it is made at high pressure or temperature. DFT can also misrank two forms, as r²SCAN puts rutile above anatase, and hcp Co above bcc.", "Without spin–orbit coupling, a narrow gap in r²SCAN+rVV10 of a compound of Sb, Te, Hg or Tl can be too wide as well as too narrow."], "caution": "Some of these results are doubtful; see the notes after them.", "values": {"host_band_gap_eV": 0.73, "stable_charges": [0], "transition_levels": [], "formation_energy_with_fermi_level_at_valence_band_top_eV": {"0": 0.22, "-1": 1.25, "-2": 2.09}, "formation_energy_with_fermi_level_in_mid_gap_eV": 0.22, "growth_for_these_energies": {"favours_the_defect": "most", "chemical_potentials_from_elements_at_0_K_eV": {"Sn": -0.54, "Ge": 0.0}, "in_equilibrium_with": ["elemental Ge", "solid SnGeTe₃ from Alexandria"]}}, "structure": {"cell": {"a": 4.172, "c": 10.81}, "sites": [["Ge", "3a", 0, 0, 0], ["Te", "3a", 0, 0, 0.4677]], "relaxed_in": "r²SCAN+rVV10", "starting_structure": "a calculated one from the Materials Project"}, "ground_state": {"method": "r²SCAN+rVV10", "program": "our DFT code", "energy_above_hull_meV_per_atom": 24, "magnetic_order": "none"}, "notes_on_the_results": {"notes": ["Aligned by the mean electrostatic potential, HSE06's valence-band top lies 0.09 eV below r²SCAN+rVV10's, and its conduction-band bottom 0.12 eV above r²SCAN+rVV10's, whose gap is 0.52 eV with the supercell's settings. These values leave out spin–orbit coupling, which narrows the ground state's gap by 0.08 eV. Unless it is said below, a deep level stays put while those edges move, so its depth changes by that edge's shift.", "With r²SCAN+rVV10, VASP also relaxed the states that are stable or nearly so in a larger supercell, of 100 atoms whose images lie 14.0 Å apart, and corrected them likewise. That changed their energies by +0.05 eV at 0 and +0.10 eV at −1. The results include those changes, while the structures and any other state's energy are the first cell's. Counting from the valence-band top, the first cell alone gave no level in the gap.", "The defect is neutral at every Fermi level, with no level in the gap. No negative state was found to be stable in the gap (though the crossing (0/−1) lies only 0.31 eV inside the conduction band).", "At a charge of 0, it has 6 Te at 2.97 to 3.23 Å, where Ge had 6 Te at 2.81 to 3.23 Å.", "At a charge of −1 and −2, where it isn't stable, the last carriers may be the band's own, which only so small a cell holds near the defect. An electron that might trap itself beside it wasn't sought. Only the nearest neighbours are listed, so longer bonds may be left out.", "The functionals r²SCAN+rVV10 and HSE06 agree that this defect stays neutral, with no donor or acceptor level. These results aren't independent: the hybrid starts from r²SCAN+rVV10's structures and spins and tries no other charge, and r²SCAN+rVV10 takes HSE06's band edges. The defect wasn't calculated in DD-RSH-CAM.", "Across a series of dopants on Ge's site in this crystal, r²SCAN+rVV10 and HSE06 agree on the trend of the levels that both give as values. Among 13 dopants, 33 pairs of those levels have the same charges and lie at least 5% of the gap apart in some functional, and both put 33 of these pairs in the same order. That leaves out any level that one of them doesn't settle, on which they may agree less. On whether a dopant can turn positive, negative, both or neither anywhere in the gap, they agree for 17 of the 21 whose stable charges both give. DD-RSH-CAM has too few of those levels to be compared.", "The remaining notes are on the crystal's structure and ground state.", "The crystal lies 24 meV per atom above another structure of this formula, one from Alexandria in space group R-3m, whose strongest bonds, judged by their lengths, form layers."]}, "run_times": {"this_property": ["Our DFT code, r²SCAN single point, 2 runs (2 atoms): 4 s (9×9×9 k-mesh) and 7 s (196 k-points) on 4 vCPUs (Intel Xeon).", "Our DFT code, r²SCAN single point with band energies, 4 runs (2 atoms): from 4 s (432 k-points, bands at 45 k-points) to 12 s (432 k-points, bands at 249 k-points) on 4 vCPUs, summing to 24 s.", "Our DFT code, HSE06 single point with band energies (2 atoms, 7×7×7 k-mesh, bands at 8 k-points): 24 s on 16 vCPUs (AMD EPYC).", "Our DFT code, r²SCAN DFPT Γ-point phonons, permittivity and Born charges with their ground state (2 atoms, 9×9×9 k-mesh, 18×18×18 k-mesh for the density and further k-points of its own for the field's response): 2.0 min on 4 vCPUs (AMD EPYC).", "pydefect, finite-size charge corrections, 26 runs: 1 to 5 s each on 4 vCPUs (AMD EPYC), summing to 72 s.", "Its runs, timed or not, include those on the perfect crystal, and any on an element, but not those behind its hull of competing phases."]}}